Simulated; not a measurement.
{"formula": "Pb2MoO5", "space_group": "C2/m", "property": "refractive index and optical absorption", "method": {"name": "r²SCAN by independent particles, moved to HSE06's gap, without excitons, local fields, phonons or spin–orbit coupling", "program": "dft", "known_error": "In our tests on 54 crystals with direct gaps over 1.2 eV, it missed the refractive index measured below the gap by 3% on average, while Abbe numbers were about a quarter too high, and absorption near the edge was often only half the measured."}, "notes": ["If p, d or f levels of Pb form a band edge, spin–orbit coupling mixes them, which can brighten a weak or forbidden transition, though not one that parity forbids, and can shrink the spread between polarisations.", "The onsets share the error of HSE06's gap. In our tests on 25 oxides of early transition metals to which it gave 2 to 4 eV, HSE06 missed the measured gap, mostly an edge of absorption, by 0.4 eV on average, and was usually too wide.", "Coordinates of k are in the reciprocal axes of the conventional cell.", "The remaining notes are on the crystal's structure and ground state.", "In a wide-gap oxide of Ti, V, Nb, Ta, Mo or W, the gap in r²SCAN is typically 0 to 15% below the measured edge of absorption, by our tests."], "caution": "Some of these results are doubtful; see the notes after them.", "structure": {"cell": {"a": 14.26, "b": 5.818, "c": 7.358, "beta": 113.52}, "sites": [["Pb", "4i", 0.0122, 0, 0.2545], ["Pb", "4i", 0.364, 0, 0.8868], ["Mo", "4i", 0.3312, 0, 0.3395], ["O", "4g", 0, 0.247, 0], ["O", "4i", 0.2008, 0, 0.3031], ["O", "4i", 0.4102, 0, 0.599], ["O", "8j", 0.1449, 0.2578, 0.7795]], "relaxed_in": "r²SCAN", "starting_structure": "a measured one from the Crystallography Open Database"}, "values": {"refractive_index_at_long_wavelengths": 2.14, "electronic_permittivity": 4.59, "refractive_index_at_589_nm": 2.21, "refractive_index_at_589_nm_by_polarisation": {"at 37° from a": 2.17, "along b": 2.2, "at 13° from c": 2.27}, "birefringence_at_long_wavelengths": 0.089, "birefringence_at_589_nm": 0.102, "abbe_number": 22, "onset_of_direct_absorption_at_1_per_μm_eV": 4.11, "onset_above_band_gap_eV": 0.33, "onset_of_direct_absorption_at_10_per_μm_eV": 4.44, "direct_absorption_at_589_nm_per_μm": 0, "efficiency_of_an_ideal_solar_cell_0.5_μm_thick_by_direct_absorption_percent": 0.0}, "measured": ["Measured: refractive index 2.18 (single crystal, at 633 nm).", "Measured: refractive index 2.226 (mean index)."], "ground_state": {"method": "r²SCAN", "program": "dft", "energy_above_hull_meV_per_atom": 0, "magnetic_order": "none"}, "notes_on_the_results": {"notes": ["Every transition is moved up by 0.74 eV, which makes the least direct gap 4.07 eV, as in HSE06. The band gap in HSE06 is 3.78 eV, and without phonons nothing is absorbed between the two.", "The transition across r²SCAN's least direct gap, at the zone-boundary point k = (1, 0, −0.5), is weak: its Kane energy 2|p|²/m is 0.76 eV, as a mean over polarisations. The first transition at that point whose mean Kane energy is 1 eV or more lies 0.87 eV higher.", "Some polarisation reaches 1 per μm at 4.07 eV, and at 4.34 eV all of them do, a spread of 0.27 eV. The first polarisation lies at 41° from c and the last along b, 90° apart.", "Up to 11 eV, the mean ε₂, smoothed, has peaks of 7.2 at 6.1 eV and 8.2 at 8.2 eV.", "Spin–orbit coupling, which is left out, narrows the least direct gap by 0.07 eV, and may move the onsets by as much."]}, "run_times": {"this_property": ["HSE06 single point with band energies (16 atoms, 30 k-points, bands at 5 k-points): 25 s on 16 vCPUs (AMD EPYC).", "r²SCAN single point with independent-particle optics, 2 runs (16 atoms, 60 k-points): 15 s (1 k-point for the optics, 38 empty bands) and 3.9 min (67 empty bands) on 4 vCPUs (AMD EPYC).", "Together these used 23 vCPU-minutes."]}}